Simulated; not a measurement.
{"material": "amorphous In₆₂Al₃₈ oxide", "family": "amorphous oxide semiconductors", "design": {"base": "In", "second": "Al", "second_percent": 38, "third": null, "third_percent": 0, "fourth": null, "fourth_percent": 0}, "nominal_atomic_percent": {"Al": 15.2, "In": 24.8, "O": 60.0}, "method": "The learned potential PET-MAD-S 1.6 cooled 6 melts of about 100 atoms (starting temperature 3400 to 3900 K) at 74 to 85 K/ps, with its pressure corrected to DFT's, to 45% of their starting temperature, and then to 300 K in a few ps. r²SCAN+rVV10 then relaxed each glass's atoms and volume at 0 K. Springs kept the hot anions from pairing. So fast a quench leaves more disorder than a real glass has, and the composition may really crystallise or unmix. VASP then calculated the cells in r²SCAN+rVV10 at one k-point, without spin. A cell counts as relaxed if no force is over 0.15 eV/Å. A learned potential proposes how the ions follow a strain or a field, and directions in which it slides are pinned. That can leave one cell's modulus a fifth too high. The moduli are Voigt's averages, an upper bound. Neighbours are counted within 1.32 times the cation's usual distance to its three nearest anions, and their means are over the cations. The mean bond length averages each kind of bond's median. The formation energy is from the elements' crystals and molecules, whose runs had their own cutoff and k-meshes, with no correction. The electrons' responses are plain r²SCAN's. The spectrum is of independent electrons on a finer mesh, with the empty bands raised by HSE06's shift. Tauc's line is fitted where α is 30,000 to 200,000 per cm, and no gap is given where it ends well below the cells' lowest transitions. The index is at 633 nm, from ε∞ in a finite field, with that spectrum's dispersion.", "check_against_measurements": {"summary": "Against measurements on dense films and bulk glasses of oxides and oxynitrides, this method's mean error, and its root-mean-square error in a change, were: density 1% low and 5% (45 cases); Young's modulus 18% low and 21% (29 cases); index 1% high and 3% (34 cases); dielectric constant κ 3% low and 37% (76 cases); Tauc gap 13% low and 23% (31 cases, and 1 with no value). Over amorphous materials of all sorts, they were 1% high and 2% for 50 bond lengths, and 1% high and 13% for 53 coordination numbers. No formation energy or thermal conductivity was compared.", "properties": {"density": {"bar": "met", "least_change_taken_as_resolved": "12%"}, "Young's modulus": {"bar": "missed, with an error in a change of 21% (23% among films), against a bar of 11% and 64% for predicting no change", "least_change_taken_as_resolved": "26%"}, "refractive index": {"bar": "missed, with an error in a change of 4.1% among films, against a bar of 3.5% and 19% for predicting no change", "least_change_taken_as_resolved": "7%"}, "dielectric constant κ": {"bar": "missed, with an error in a change of 37% (45% among films), against a bar of 15% and 90% for predicting no change", "least_change_taken_as_resolved": "57%"}, "mean bond length": {"bar": "missed, with an error in a change of 2.7% among films, against a bar of 2% and 22% for predicting no change", "least_change_taken_as_resolved": "4%"}, "mean coordination number": {"bar": "missed, with an error in a change of 13% (15% among films), against a bar of 10% and 69% for predicting no change", "least_change_taken_as_resolved": "17%"}}}, "density_g_per_cm3": {"mean": 5.599, "standard_error": 0.048, "cells": 6}, "youngs_modulus_gpa": {"mean": 115.366, "standard_error": 5.037, "cells": 6}, "refractive_index": {"mean": 1.944, "standard_error": 0.01, "cells": 4}, "static_dielectric_constant": {"mean": 13.693, "standard_error": 0.55, "cells": 4}, "mean_coordination": {"mean": 5.142, "standard_error": 0.054, "cells": 6}, "mean_bond_length_angstrom": {"mean": 2.035, "standard_error": 0.003, "cells": 6}, "formation_energy_ev_per_atom": {"mean": -2.311, "standard_error": 0.008, "cells": 6}, "reuss_lower_bound_on_youngs_modulus_gpa": 105.209, "neighbours": {"Al": {"O": {"number": 4.516, "median_distance_angstrom": 1.802}}, "In": {"O": {"number": 5.523, "median_distance_angstrom": 2.151}}, "O": {"Al": {"number": 1.142, "median_distance_angstrom": 1.802}, "In": {"number": 2.286, "median_distance_angstrom": 2.151}}}, "notes_on_the_results": {"remarks": ["HSE06's highest filled and lowest empty levels at Γ, which may be a defect's, lie 3.03, 2.81, 2.63, 2.87 eV apart in the cells. It puts the six levels on each side of the gap 1.11 eV further apart, on average, than r²SCAN does.", "No Tauc gap is given, since the fitted line ends below the cells' lowest transitions.", "The cells' own indices are 1.937, 1.935, 1.973, 1.930, and those cells' mean density is 5.603 g/cm³."]}, "run_times": ["melt and quench on the learned potential PET-MAD-S 1.6 (with VASP's single points, to correct its pressure), 5 runs (100 atoms): 3,050 to 4,756 s each on 16 vCPUs (AMD EPYC, Intel Xeon).", "r²SCAN+rVV10 relaxation in VASP, 6 runs (100 atoms): 557 to 2,786 s each on 16 vCPUs (AMD EPYC, Intel Xeon).", "r²SCAN response to a field in VASP, 4 runs (100 atoms): 1,292 to 2,407 s each on 16 vCPUs (AMD EPYC).", "r²SCAN+rVV10 force constants in VASP, 4 runs (100 atoms): 654 to 868 s each on 16 vCPUs (AMD EPYC, Intel Xeon).", "r²SCAN+rVV10 elastic constants in VASP, 6 runs (100 atoms): 997 to 1,945 s each on 16 vCPUs (AMD EPYC, Intel Xeon).", "HSE06 levels in VASP, 4 runs (100 atoms): 154 to 231 s each on 16 vCPUs (AMD EPYC).", "r²SCAN optical spectrum in VASP, 4 runs (100 atoms): 939 to 1,636 s each on 16 vCPUs (AMD EPYC).", "melt and quench on the learned potential PET-MAD-S 1.6 (100 atoms): 2,505 s on 16 vCPUs (AMD EPYC)."]}